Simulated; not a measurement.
{"film": "amorphous In–Ga–Zn oxide (In:Ga:Zn = 5:1:6)", "defect": "one H in an oxygen vacancy", "series": "Single H atoms in oxygen vacancies in amorphous In–Ga–Zn oxide (In:Ga:Zn = 5:1:6), from site to site", "method": "Plane-wave PAW DFT in our DFT code, at the one k-point (¼, ¼, ¼) and at the film's own fixed lattice. r²SCAN found the structures, with the middle of a smooth cutoff at 330 eV in the searches and then at 540 eV. HSE06, DD-PBE0 and HISS are single points at those structures, at 510 eV. DD-PBE0 has 1/ε∞ = 0.256 of exact exchange, by the film's calculated ε∞, and HISS is a double range-separated hybrid. An even number of electrons was relaxed without spin, and then tested for a lower magnetic state in r²SCAN, but in the hybrids only at saddles with a narrow gap. \"HSE06, relaxed\" is no single point, but has each structure converged again in HSE06. At each charge DFT relaxed starting structures about the site, and for a full shell that stayed there a learned potential proposed more. The lowest form at the site was taken, which needn't be the lowest in the cell. Where hops were searched, it then settled, step by step, into any lower minimum that it reaches with its electrons kept, either over less than 0.2 eV or, if that minimum is no hop away, by a way no higher than its lowest hop. Values are for the settled form unless they say otherwise. Only forms with the H on metal were searched, and a hydroxyl beside trapped electrons may lie lower. Further electrons count as the defect's if a metal within 4.2 Å of the H has a good share of them, so their trap may be a new bond beside it. Some starts at −1 moved metals or an O by 1 to 3 Å to make room for one, and how fast such a form arises is unknown. The learned potential followed up only the first round of those starts, and only where that gave a new or lower form. A formation energy has the Fermi level at the conduction edge, counts O from ½O₂ and H from ½H₂ at rest, and has Kumagai and Oba's correction for a charge's images. A level (q/q′) is the Fermi level at which those charges tie. Levels are counted from the same method's conduction edge in the perfect cell, with its atoms at rest, so a negative one is in the gap and a positive one in the band. That edge is at Γ, from a 2×2×2 mesh. Electrons that spread over more than a quarter of the atoms are the band's, and give no value. Atoms' shares and charges, lengths and harmonic wavenumbers are r²SCAN's. A free energy adds the ideal gas and three modes for each atom that comes or goes, and no other change in the film's vibrations or edges. To see whether the glass itself had relaxed, each full shell's form was undone, with any missing O put back in the best of up to 25 holes. A form one hop away wasn't, and may include such a gain. It's the end of one of the lowest few hops, and others may end lower. In, Ga and Zn count as bonded to O within 2.65, 2.35 and 2.5 Å, and to H within 2.45, 2.2 and 2.25. A bond to O is broken or made if it passes that by 0.15 Å on both sides. Coordinates are in Å from the O, the vacant site, the H or the middle of two H.", "film's_making": "The film is modelled by 7 cubic, periodic and stoichiometric cells of 162 atoms, with no surface and no hydrogen of their own. A learned potential cooled each from a melt, at 10 K/ps from 1,900 to 700 K, at no pressure. 1 more of this film's cells was dropped for beginning to crystallise. r²SCAN relaxed the cells to zero pressure, though a cube keeps a shear stress of about 1 GPa, and aged them: it put a vacancy (neutral, and +2) or a proton at each O, or a hydride beside each metal atom, relaxed, undid that and relaxed again, and kept any form that was over 0.04 eV lower with no O–O or metal–metal bond. A wider search can still find lower ones. A sputtered or ALD film isn't made so, and its structure may differ.", "known_errors": "At 34 sites r²SCAN's search was repeated with twice the effort and another seed. Of their 60 forms, 49 kept their energy within 0.05 eV. Seven came out lower, by up to 0.4 eV (about 30% of r²SCAN's gap), and four higher, by up to 0.75. Forms in five compositions were relaxed again in cells eight times as large, in r²SCAN at the lower cutoff and with no new search. Some bare vacancies then gave their electrons to the band, and fell by 0.4 to 1.5 eV (30% of r²SCAN's gap or more), so the small cell can hold forms that a film wouldn't. They were all three neutral ones whose filled level lay within 0.3 eV of the conduction edge, three of 13 from there to 0.7, and seven of nine at +1 within 0.6, but none of 13 deeper forms. With electrons kept at the defect, 39 levels moved by 0.05 eV (root mean square; 4% of that gap), and 81 formation energies by 0.06, but 20 others, in which more than five atoms move over 0.5 Å, by 0.18 (15%). At the same structures, 16 r²SCAN levels differed in VASP by 0.04 eV, and 40 formation energies by 0.07 (root mean squares; 3 and 5% of the gap). From each method's conduction edge, 29 levels lay on average 0.57 eV higher in r²SCAN than in the RPA with G₀W₀'s edge, and 0.40 higher in HSE06 (19 and 14% of G₀W₀'s gap). DD-PBE0's and HISS's differed from the RPA's by 2 and 5% of it (root mean squares), though their gaps are 17% wider. Those tests were made before starts that rearrange the film were added at −1. With about twice the starts, that form's energy then stayed within 0.05 eV at 11 of 16 sites, fell at two, by up to 0.7 eV (about half of r²SCAN's gap), and rose at three, by up to 0.5. In cells eight times as large, 20 forms with two electrons trapped beside one H were relaxed again too. Five of the nine whose filled level lay over r²SCAN's conduction edge or within 0.3 eV of it gave them to the band, but none of 11 deeper ones. With their electrons kept, their levels moved by 0.05 eV (root mean square; 3% of r²SCAN's gap). ", "lab_check": "We found no measured thermodynamic level or formation energy of this defect in an amorphous film, so those and their trends with composition are unchecked. In crystalline ZnO, r²SCAN makes H on an O site a shallow donor, as is observed. Five of hydrogen's harmonic wavenumbers in crystalline ZnO and In₂O₃ were 5.3% from measured ones in r²SCAN (root mean square, with the stretches' anharmonicity taken out), which just misses our bar of 5%. This defect's two were 8% low and 5% high. HSE06's gap of amorphous InGaZnO₄ is 21% under measured ones, and DD-PBE0's and HISS's are 8 to 9% over.", "cell": {"atoms": "In30 Ga6 Zn36 O90", "side_Å": 12.75, "film's_density_g/cm³": 6.14}, "site": "cell 6, site 133 (In3), an O that was chosen at random, apart from its cell's others", "that_O_in_the_perfect_film": {"its_metals_(and_how_many_O_each_has)": "In at 2.09 Å (6 O), In at 2.10 Å (6 O), In at 2.23 Å (6 O)", "Bader_charge_e": -1.29, "electron's_potential_energy_over_the_mean_at_O_eV": 0.65, "atoms_within_3.5_Å_xyz": "O 0.00 0.00 0.00; In 2.05 -0.08 0.41; In -0.63 -0.87 -1.81; In -0.33 1.49 1.63; O 1.72 1.36 1.92; O -1.53 -2.57 -0.63; O -2.69 -0.11 -1.46; O 2.61 -0.46 -1.54; O -0.44 -0.11 3.06; O -2.35 1.77 1.02; O 2.19 2.09 -0.98; O -0.96 2.53 -1.89; Zn 0.83 -1.69 2.84; Ga -1.75 -2.78 1.16; In 1.30 1.72 -2.75; O 0.85 -2.37 -2.42; O 2.50 -1.67 1.79"}, "cell's_gap_eV": {"r²SCAN": 1.11, "HSE06": 2.22, "DD-PBE0": 2.97, "HISS": 3.1, "HSE06, relaxed": 2.29}, "calculated_static_permittivity_in_the_correction": 13.6, "charges": [{"charge": "+1", "starting_structures": "28", "hydrogen_is": "H on metal", "hydrogen": [{"nearest_O_Å": 2.714, "its_metals": "In at 1.96 Å (5 O), In at 2.01 Å (5 O)", "Bader_charge_e": -0.46}], "from_the_chosen_site_Å": 0.46, "film's_change": {"furthest_move": "O by 0.49 Å", "bonds_made": "1 In–O"}, "atoms_within_3.5_Å_xyz": "H 0.00 0.00 0.00; In -0.77 -0.75 -1.63; In 1.86 0.13 0.75; O 2.43 -0.22 -1.19; O -1.63 -2.35 -0.28; O -2.76 0.09 -1.07; In -0.48 1.88 2.26; O 1.52 1.55 2.20; O 1.98 2.29 -0.61; O 0.75 -2.23 -2.15; In 1.22 1.81 -2.43; O -1.10 2.71 -1.48; O -0.60 0.03 3.26; O 0.21 0.22 -3.34; O -2.42 1.95 1.42; O 2.31 -1.45 2.12", "H's_wavenumbers_cm⁻¹": [1193, 825, 560], "formation_energy_eV": {"r²SCAN": 2.6, "HSE06": 2.56, "DD-PBE0": 2.9, "HISS": 3.12, "HSE06, relaxed": 2.6}, "of_which_the_images'_correction_in_r²SCAN_eV": 0.11, "to_add_for_a_free_energy_eV": {"for its H, against 0.05 bar of H₂": {"100 °C": 0.27, "250 °C": 0.39}, "note": "Those two gases can't be in equilibrium together. In H₂, water sets a far lower potential for O, which wasn't calculated."}}, {"charge": "0", "starting_structures": "10, of which 5 gave electrons to the conduction band and 1 trapped their charge elsewhere in the film", "hydrogen_is": "H on metal", "hydrogen": [{"nearest_O_Å": 2.636, "its_metals": "In at 1.83 Å (5 O), In at 2.05 Å (4 O)", "Bader_charge_e": -0.39}], "trapped_electrons": {"of_the_highest_filled_level": "In with 4 O has 19% (and gains 0.48 e), In with 5 O has 11% (and gains 0.27 e)", "closest_of_those_metals": "In–In at 2.96 Å, against 3.09 in the perfect film"}, "from_the_chosen_site_Å": 0.66, "film's_change": {"furthest_move": "O by 1.55 Å", "move_over_0.5_Å": "3 O and 1 Ga", "bonds_broken": "3 In–O, 1 Ga–O and 1 Zn–O", "bonds_made": "4 In–O, 1 Ga–O and 2 Zn–O"}, "trapped_electrons'_Kohn–Sham_level_eV": {"r²SCAN": -0.24, "HSE06": -0.82, "DD-PBE0": -1.52, "HISS": -1.43, "HSE06, relaxed": -0.86}, "formation_energy_eV": {"r²SCAN": 4.3, "HSE06": 4.06, "DD-PBE0": 4.09, "HISS": 4.37, "HSE06, relaxed": 4.06}}, {"charge": "−1", "starting_structures": "111, of which 76 gave electrons to the conduction band, 5 went to another place or bonding and 1 trapped their charge elsewhere in the film", "hydrogen_is": "H on metal", "hydrogen": [{"nearest_O_Å": 2.49, "its_metals": "In at 1.74 Å (5 O), In at 2.25 Å (5 O)", "Bader_charge_e": -0.38}], "trapped_electrons": {"of_the_highest_filled_level": "In with 3 O has 22% (and gains 0.77 e), In with 5 O has 12% (and gains 0.41 e)", "closest_of_those_metals": "In–In at 2.77 Å, against 3.09 in the perfect film"}, "from_the_chosen_site_Å": 1.4, "film's_change": {"furthest_move": "O by 1.61 Å", "move_over_0.5_Å": "5 O and 1 Ga", "bonds_broken": "3 In–O, 1 Ga–O and 1 Zn–O", "bonds_made": "4 In–O, 1 Ga–O and 2 Zn–O"}, "atoms_within_3.5_Å_xyz": "H 0.00 0.00 0.00; In -0.62 -1.34 -0.91; In 1.43 0.93 -1.47; O -1.13 2.18 -0.41; O 2.51 -0.70 -0.10; In 1.84 -0.28 1.84; O 0.52 -0.52 -2.71; O -2.77 -0.56 -0.06; O 2.15 1.94 0.15; O 1.00 -2.79 -1.28; O -1.39 -2.93 0.67; In -2.86 1.28 -1.21; In -0.09 1.18 3.18", "H's_wavenumbers_cm⁻¹": [1716, 775, 525], "trapped_electrons'_Kohn–Sham_level_eV": {"r²SCAN": -0.28, "HSE06": -0.89, "DD-PBE0": -1.59, "HISS": -1.46}, "formation_energy_eV": {"r²SCAN": 4.35, "HSE06": 3.77, "DD-PBE0": 3.45, "HISS": 3.59}, "of_which_the_images'_correction_in_r²SCAN_eV": 0.09, "to_add_for_a_free_energy_eV": {"note": "Those two gases can't be in equilibrium together. In H₂, water sets a far lower potential for O, which wasn't calculated."}}], "level_(+1/−1)_from_the_conduction_edge_eV": {"r²SCAN": 0.88, "HSE06": 0.6, "DD-PBE0": 0.28, "HISS": 0.23}, "stable_charge_at_the_conduction_edge,_before_any_hop": {"r²SCAN": "+1", "HSE06": "+1", "DD-PBE0": "+1", "HISS": "+1"}, "those_methods_agree_on_it": true, "formation_energy_of_this_site's_vacancy_with_no_H,_before_any_settling_elsewhere,_by_charge_eV": {"+2": {"r²SCAN": 2.6, "HSE06": 2.79, "DD-PBE0": 3.47, "HISS": 3.9, "HSE06, relaxed": 2.86}, "0": {"r²SCAN": 3.34, "HSE06": 2.97, "DD-PBE0": 2.99, "HISS": 3.24, "HSE06, relaxed": 2.95}}, "energy_of_filling_it_from_H₂,_for_each_H,_with_electrons_at_the_conduction_edge_eV": {"from charge 0 to +1": {"r²SCAN": -0.75, "HSE06": -0.4, "DD-PBE0": -0.09, "HISS": -0.12, "HSE06, relaxed": -0.35}, "from charge +2 to +1": {"r²SCAN": 0.0, "HSE06": -0.23, "DD-PBE0": -0.57, "HISS": -0.78, "HSE06, relaxed": -0.26}}, "notes": ["At charge 0, in r²SCAN, the highest filled level lies over the conduction edge or within 0.6 eV of it, so in a larger cell the band may take its electrons.", "At charge −1, in r²SCAN, the highest filled level lies over the conduction edge or within 0.3 eV of it, so in a larger cell the band may take its electrons.", "At charge −1, relaxing in HSE06 led to another structure, with a move of 0.8 Å, so that has no value.", "At charge −1, the film doesn't go back once the defect is undone, but in r²SCAN stays 0.11 eV over where it began."], "note_on_the_runs": "A run of rough relaxations has up to four, with the time of all and the steps of the longest.", "run_times": ["rough r²SCAN relaxations of a search, in our DFT code, 13 runs (162 atoms): 48 to 292 s each on 8 vCPUs (AMD EPYC, Intel Xeon).", "relaxations with a learned potential, and not DFT, 2 runs (162 atoms): 6 to 10 s each on one shared H100.", "rough r²SCAN relaxations of a search, in our DFT code, 58 runs (162 atoms): 164 to 1,955 s each on 4 vCPUs (AMD EPYC, AMD EPYC 9755, Intel Xeon).", "r²SCAN relaxation and single point, in our DFT code, 6 runs (162 atoms): 146 to 720 s each on 8 vCPUs (AMD EPYC, AMD EPYC 9755).", "single points in HSE06, DD-PBE0, HISS, with the search for lower states, in our DFT code, 3 runs (162 atoms): 38 to 166 s each on one H100.", "HSE06 relaxation and single point, in our DFT code, 3 runs (162 atoms): 22 to 65 s each on one H100.", "single points in HSE06, DD-PBE0, HISS, with the search for lower states, in our DFT code, 2 runs (162 atoms): 37 to 60 s each on one H200.", "HSE06 relaxation and single point, in our DFT code, 2 runs (162 atoms): 20 to 27 s each on one H200.", "r²SCAN force constants by finite differences, in our DFT code, 3 runs (162 atoms): 259 to 287 s each on 8 vCPUs (AMD EPYC, AMD EPYC 9755).", "the molecule O₂ in each method, in our DFT code (2 atoms): 66 s on one H200.", "the molecule H₂ in each method, in our DFT code (2 atoms): 73 s on one H200.", "single points in r²SCAN, HSE06, DD-PBE0, HISS, with the search for lower states, in our DFT code (162 atoms): 116 s on one H200.", "single points in HSE06, with the search for lower states, in our DFT code (162 atoms): 39 s on one H200."]}